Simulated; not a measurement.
{"material": "amorphous Ta₆₀Zr₄₀ oxide", "nominal_atomic_percent": {"O": 69.7, "Ta": 18.18, "Zr": 12.12}, "how_its_cells_were_made": "The learned potential PET-MAD-S 1.6 cooled 6 melts of about 99 atoms (starting temperature 4100 to 4500 K) at 91 to 99 K/ps, with its pressure corrected to DFT's, to 45% of their starting temperature, and then to 300 K in a few ps. VASP, in r²SCAN+rVV10 without spin, then relaxed each glass's atoms and volume at 0 K. Springs kept the hot anions from pairing. So fast a quench leaves more disorder than a real glass has, and the composition may really crystallise or unmix.", "cell": "Number 2 of 6. One cell's values scatter about the glass's.", "atoms_in_the_cell": {"O": 69, "Ta": 18, "Zr": 12}, "structure": {"method": "A learned potential's quench, last relaxed in r²SCAN+rVV10 by our DFT code.", "cubic_cell_side_angstrom": 11.146, "positions_angstrom": {"O": [[2.58, 0.52, 5.0], [4.15, 2.25, 3.19], [3.0, 10.62, 2.03], [9.62, 2.39, 1.59], [6.44, 1.76, 4.7], [5.81, 4.23, 9.14], [0.82, 6.57, 0.49], [5.02, 11.06, 6.23], [1.65, 3.18, 5.55], [2.26, 5.08, 7.57], [10.88, 11.0, 1.13], [2.68, 6.84, 9.5], [10.01, 8.04, 7.0], [0.75, 9.05, 8.86], [3.75, 8.1, 1.78], [6.36, 4.06, 2.76], [4.1, 2.33, 6.73], [0.25, 0.93, 6.88], [2.54, 2.15, 0.84], [1.46, 9.09, 0.05], [7.2, 9.74, 4.62], [9.26, 5.61, 10.96], [6.52, 5.35, 5.22], [6.85, 3.33, 6.92], [9.48, 1.99, 4.51], [3.98, 8.82, 4.81], [2.81, 4.92, 1.97], [6.43, 9.03, 1.84], [7.23, 9.13, 7.74], [9.55, 10.15, 5.65], [3.36, 3.54, 9.96], [3.09, 6.04, 4.93], [7.36, 6.42, 1.67], [8.03, 3.19, 10.81], [9.25, 8.17, 1.85], [1.69, 9.27, 6.2], [7.59, 0.52, 6.66], [5.46, 2.4, 0.91], [8.26, 4.74, 8.37], [10.89, 3.3, 10.01], [7.43, 1.04, 2.45], [4.3, 8.92, 7.84], [1.69, 2.51, 8.25], [6.37, 10.25, 9.75], [0.13, 6.01, 6.0], [9.04, 10.47, 2.97], [11.04, 6.24, 8.96], [4.58, 8.52, 10.65], [8.01, 7.4, 4.19], [8.95, 1.87, 8.62], [10.88, 4.49, 1.63], [10.52, 3.78, 7.28], [4.68, 5.14, 7.02], [0.76, 1.95, 3.07], [5.26, 6.62, 3.1], [9.98, 8.28, 10.47], [8.0, 6.6, 6.78], [5.84, 6.74, 8.47], [8.88, 4.72, 3.62], [4.69, 5.57, 0.07], [0.53, 0.85, 9.78], [0.73, 4.85, 3.85], [2.77, 0.13, 7.67], [6.32, 1.52, 8.59], [8.73, 11.13, 10.87], [9.76, 10.44, 8.55], [7.04, 7.72, 10.57], [1.73, 7.33, 3.11], [3.39, 11.05, 10.47]], "Ta": [[1.72, 5.08, 5.82], [3.18, 9.58, 0.49], [7.33, 3.17, 9.03], [5.99, 2.27, 2.72], [6.53, 5.29, 7.15], [7.29, 5.6, 3.54], [5.87, 1.59, 6.55], [8.67, 7.31, 0.27], [7.83, 8.91, 2.98], [0.99, 7.4, 9.91], [9.19, 0.53, 1.43], [2.31, 1.67, 6.53], [3.61, 7.41, 3.69], [10.83, 2.24, 8.2], [1.21, 5.77, 2.19], [9.77, 3.83, 0.18], [5.78, 8.6, 9.05], [3.47, 9.91, 6.47]], "Zr": [[11.08, 9.79, 7.0], [8.28, 0.48, 4.72], [10.81, 10.24, 10.33], [2.49, 1.15, 2.96], [3.96, 3.73, 0.72], [8.24, 8.53, 6.1], [3.91, 5.26, 8.86], [5.47, 7.18, 0.98], [9.89, 5.87, 7.42], [7.83, 11.07, 8.68], [10.54, 3.31, 3.46], [2.4, 1.59, 10.04]]}}, "density": {"method": "The volume that VASP's r²SCAN+rVV10 gave after the learned potential's quench.", "known_error": "It was 4% from the measured density (root mean square) in 45 oxide glasses and dense films.", "g_per_cm3": 6.54}, "thermal_conductivity": {"method": "Calculated by the harmonic theory of Allen and Feldman, in r²SCAN+rVV10 without spin, by our plane-wave PAW DFT code. That relaxed the cell's atoms again at its volume, to 0.003 eV/Å, and found its force constants by perturbation theory, at 500 eV and Γ. They were interpolated to 4×4×4 wavevectors, with the long-ranged forces of the Born charges. A mode's diffusivity sums its couplings to the others by the heat flux, and we gave that sum's delta function a Gaussian's standard deviation of 1.1 meV, which is four spacings of the lower half of the modes. The modes have Bose–Einstein statistics, and the structure is frozen at every temperature. Anharmonicity, the long free paths of sound waves, any electrons' heat and a film's interfaces are left out.", "known_error": "It usually reads low, and it failed its check on films. For about 55 bulk oxide glasses at room temperature, it gave a median 0.8 of the measured value, and 0.65 to 1.1 for eight in ten. About a quarter of those were measured as diffusivities, which we multiplied by our own heat capacities. For 19 oxide and nitride films the median was 0.8 too, but that range was 0.5 to 1.6, and it predicted the changes between one laboratory's films no better than assuming none. In–Zn and In–Ga–Zn oxides read 0.45 to 0.75, and no oxide of Hf or Zr could be checked. Other temperatures are nearly unchecked, and the cold values can be much lower still, as Si₃N₄'s was at 100 K.", "cautions": ["Some of these results are doubtful; see the notes after them."], "at_300_k_w_per_m_k": 0.734, "along_x_y_and_z_at_300_k_w_per_m_k": [0.722, 0.76, 0.719], "by_temperature_w_per_m_k": {"100 K": 0.388, "150 K": 0.519, "200 K": 0.614, "250 K": 0.683, "300 K": 0.734, "400 K": 0.801, "500 K": 0.84, "600 K": 0.864}, "notes_on_the_results": {"cautions": ["In this cell, some interpolated modes away from Γ are imaginary, and are left out."]}}, "dielectric_response": {"method": "Perturbation theory in r²SCAN+rVV10 by our DFT code, on a shifted 2×2×2 mesh, with the ions' part from the harmonic modes at Γ. One soft mode can dominate that part in a cell.", "known_error": "These weren't themselves checked against measurements. In 356 oxide cells both constants were a median 2% above those of a method in VASP, whose static constant erred by about 25% against measured oxides. That one was 1.6 to 1.8 times too high for five of nine films with much La or Zr, and only 0.4 to 0.6 of the four highest measured constants, those of Nb₂O₅, SrTa₂O₆, LaLuO₃ and a bismuth borate.", "electronic_dielectric_constant": 4.24, "static_dielectric_constant": 18.6, "mean_born_charges_e": {"O": -2.5, "Ta": 6.03, "Zr": 5.31}}, "run_times": ["r²SCAN+rVV10 relaxation, perturbation theory with a field and Allen–Feldman sums in our DFT code (99 atoms): 592 s on 16 vCPUs (AMD EPYC)."]}